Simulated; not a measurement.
{"formula": "Tl2Co3ScF12", "space_group": "C2/m", "property": "orbital make-up of the electronic states", "method": {"name": "r²SCAN+U (U = 2.3 eV on Co), with Löwdin's projections of the states", "program": "our DFT code", "known_error": "In our tests on eleven compounds of Cr to Ni, VASP's U, which acts on other orbitals than our DFT code's, gave the d states 1 to 9 points more of the valence edge, in one made the lowest empty state another band's, and moved the d states' centre up by up to 0.4 eV and the anion's p down by up to 0.6 in the five where those were compared, while another choice of orbitals often changes a share by 10 to 60% of itself."}, "notes": ["Our DFT code projects the states on free atoms' orbitals, made orthogonal by Löwdin's method, and our own script averages over energy, so counts and shares are approximate.", "A shell's centre is the mean energy of the middle 80% of its filled states, over all its element's atoms, and its marks are the means around their 10% and 90% points. Its count includes its share of the bonds, so a formally empty shell has one too.", "What a shell has below the lowest energy that is counted, as in the 2s bands of N, O and F, is left out, so its count can be short.", "Energies are from the Fermi level, and states are counted down to −12 eV, or −17 for Tl 6s. A shell may have gaps between its marks, so its centre is a mean and needn't be a level. Weight in a distant band can pull a mark far out, and the centre too.", "The U lowers the filled states of the shell that it acts on and raises the empty ones, so these figures depend on its size.", "Densities of states are of both spins, and are converged to about 5%, except beside narrow peaks and in dips. Those at the Fermi level are averaged over about 0.1 eV, so beside a steep edge they take in its tail.", "The rest of the states lies in shells that aren't named, such as most elements' outer s, or in no orbital, as between the atoms. Most metals' empty p shells aren't projected on, so their neighbours' counts and shares take in part of that weight.", "The d shell of Sc is wide enough to take in part of the neighbours' states, so its weight in the filled states and at the Fermi level can be too high.", "These states are calculated without spin–orbit coupling, which would split Tl 6p.", "The remaining notes are on the crystal's structure and ground state.", "r²SCAN+U can choose the wrong magnetic order, or give one to a crystal that really has none.", "With a U, an order of the d orbitals can distort a crystal far more than it really does."], "caution": "The crystal's structure or ground state is in some doubt; see the notes after the results.", "structure": {"cell": {"a": 12.771, "b": 7.331, "c": 7.504, "beta": 124.54}, "sites": [["Tl", "4i", 0.3452, 0, 0.6938], ["Co", "2a", 0, 0, 0], ["Co", "4e", 0.25, 0.25, 0], ["Sc", "2c", 0, 0, 0.5], ["F", "4i", 0.0669, 0, 0.3132], ["F", "4i", 0.3142, 0, 0.0488], ["F", "8j", 0.1216, 0.1966, 0.0621], ["F", "8j", 0.1331, 0.1898, 0.6815]], "relaxed_in": "r²SCAN+U (U = 2.3 eV on Co)", "starting_structure": "a calculated one from the Alexandria database"}, "values": {"filled_shells": {"Tl 6s": {"electrons_per_atom": 1.9, "centre_eV": -3.35, "lower_mark_eV": -5.7, "upper_mark_eV": -2.1}, "Tl 6p": {"electrons_per_atom": 0.3, "centre_eV": -3.96, "lower_mark_eV": -5.8, "upper_mark_eV": -2.0}, "Co 3d": {"electrons_per_atom": 6.9, "centre_eV": -3.56, "lower_mark_eV": -6.4, "upper_mark_eV": -0.7}, "Sc 3d": {"electrons_per_atom": 1.0, "centre_eV": -4.77, "lower_mark_eV": -6.0, "upper_mark_eV": -3.2}, "F 2p": {"electrons_per_atom": 5.7, "centre_eV": -4.08, "lower_mark_eV": -5.9, "upper_mark_eV": -2.5}}, "states_at_the_fermi_level_per_eV_per_atom": 0.47, "mean_states_per_eV_per_atom_in_ranges_from_the_fermi_level": {"−1.5 to 0 eV": 0.22, "−0.3 to 0 eV": 0.32, "0 to 0.3 eV": 0.19, "0 to 1.5 eV": 0.039}, "shares_at_the_fermi_level_percent": {"Co 3d": 83, "F 2p": 15, "the rest": 1}, "states_at_the_fermi_level_per_eV_per_atom_of_its_element": {"Tl 6s": 0.007, "Tl 6p": 0.014, "Co 3d": 2.37, "Sc 3d": 0.015, "F 2p": 0.11}}, "ground_state": {"method": "r²SCAN+U", "program": "our DFT code", "energy_above_hull_meV_per_atom": 50, "magnetic_order": "ferrimagnetic", "kind_of_order_is_decided_in_this_method": false}, "notes_on_the_results": {"notes": ["Within 1.5 eV of the Fermi level the density of states, per eV and atom and averaged over about 0.1 eV, is highest (0.82) at −0.95 eV. It stays above half of that from −1.03 to −0.83 eV. Within 1.5 eV of the Fermi level it is lowest (0.000) at +1.45 eV.", "The remaining notes are on the crystal's structure and ground state.", "The crystal's relaxation moved far from the starting structure.", "The crystal's relaxation began in space group R-3m with 18 atoms in the primitive cell, and didn't keep that symmetry.", "The magnetic order is undecided, since the lowest states are too close to rank with confidence.", "The electrons with a U may settle in several states, and this is the lowest that a search found in this cell.", "The ground state's Fermi level lies about 0.4 eV above a gap of about 0.5 eV, with 2 electrons between them for every 18 atoms, and about 0.1 eV below a gap of about 2.7 eV, with 1 hole between them for every 18 atoms.", "The crystal comes out as a metal with its U, which suits insulators: a U favours moments, and an order of charges or orbitals that would open a gap can be missed."]}, "run_times": {"this_property": ["Our DFT code, r²SCAN+U single point with density of states (18 atoms, 6×6×6 k-mesh, 11×11×11 k-mesh for the density of states, spin-polarised): 4.8 min on 16 vCPUs (Intel Xeon)."]}}